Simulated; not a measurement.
{"formula": "MgCd3Se4", "space_group": "P-43m", "property": "point defect", "of": {"defect": "F on Se's site"}, "method": {"name": "r²SCAN+rVV10 supercell at one k-point, searched from several starting structures in PBEsol, corrected for its size, and set against HSE06's band edges", "program": "VASP 6.6.1, with our DFT code for the band edges and the permittivity, and pydefect 0.10.1 for the correction", "known_error": "Twenty donors' levels were 0.15 eV from measured ones on average, but the seven deeper than 0.1 eV were 0.4 off and the worst 1.4; formation energies were 0.5 eV off for Schottky and Frenkel pairs, nearly all in halides, and a like calculation of neutral oxygen vacancies was 0.8 eV off."}, "notes": ["Charges from +1 to −1 were calculated, in a supercell of 48 atoms whose images lie 10.5 Å apart. There, at one mean-value k-point, away from Γ, VASP relaxed ten defect structures with PBEsol, and then, with r²SCAN+rVV10, the best at each charge that the defect held. A relaxation stops, often at its first step in the second functional, once it is predicted to gain under 4 meV more in the first or 8 meV in the second, and that gain is counted. One that runs out of steps may have up to 50 meV left. The size correction (after Kumagai and Oba) uses a static permittivity of 8.8.", "F₂ is taken as no richer than at 1000 K and 1 bar, and all else is at 0 K.", "Only the nearest neighbours are listed, so longer bonds may be left out.", "The remaining notes are on the crystal's structure and ground state.", "The gap in r²SCAN+rVV10 is typically 20 to 30% too narrow, by our tests."], "caution": "Some of these results are doubtful; see the notes after them.", "structure": {"cell": {"a": 6.057}, "sites": [["Mg", "1a", 0, 0, 0], ["Cd", "3c", 0, 0.5, 0.5], ["Se", "4e", 0.2446, 0.2446, 0.2446]], "relaxed_in": "r²SCAN+rVV10", "starting_structure": "a calculated one from the Open Quantum Materials Database"}, "values": {"host_band_gap_eV": 2.04, "stable_charges": [1, -1], "further_charges_may_be_stable": true, "transition_levels": [{"charges": "+1/-1", "above_valence_band_eV": 1.79, "below_conduction_band_eV": 0.25}], "formation_energy_with_fermi_level_at_valence_band_top_eV": {"+1": 0.53, "-1": 4.11}, "formation_energy_with_fermi_level_in_mid_gap_eV": 1.55, "growth_for_these_energies": {"favours_the_defect": "most", "chemical_potentials_from_elements_at_0_K_eV": {"F": -5.06, "Se": -1.45}, "in_equilibrium_with": ["the phases into which the crystal would decompose, in its place", "elemental Cd", "solid CdSe from the Materials Project", "solid MgF₂ from the Materials Project"]}}, "ground_state": {"method": "r²SCAN+rVV10", "program": "our DFT code", "energy_above_hull_meV_per_atom": 8, "magnetic_order": "none"}, "notes_on_the_results": {"notes": ["Aligned by the mean electrostatic potential, HSE06's valence-band top lies 0.28 eV below r²SCAN+rVV10's, and its conduction-band bottom 0.20 eV above r²SCAN+rVV10's, whose gap is 1.55 eV with the supercell's settings. Unless it is said below, a deep level stays put while those edges move, so its depth changes by that edge's shift.", "The level (+1/−1) is where those two charges cross, but the charge 0 may be stable between them, since the search for a trapped electron found only one that has at most a quarter of its orbital on any one atom, and whose depth this method can't give. The charge of −1 may not be stable at all, since the state at a charge of 0 may lie lower.", "At a charge of +1, it has 1 Mg at 1.87 Å and 1 Cd at 2.32 Å, where Se had 1 Mg at 2.57 Å and 3 Cd at 2.64 Å (of which 2 Cd are now 3.54 to 3.61 Å away), and lies 0.7 Å off the site. At a charge of −1, it has 1 Mg at 1.85 Å and 1 Cd at 2.27 Å, where Se had 1 Mg at 2.57 Å and 3 Cd at 2.64 Å (of which 2 Cd are now 3.12 Å away), and lies 1.3 Å off the site, and 2 Cd atoms have moved 0.8 Å towards the defect's site.", "These energies put the crystal 8 meV per atom above its competing phases of other formulas, which is within the functional's error, so it is taken as level with them, which narrows the chemical potentials' range or fixes them.", "These further numbers aren't settled. A state at a charge of 0 isn't counted, since a carrier might trap itself more deeply. If it is counted, then by r²SCAN+rVV10's own states, at +1, 0 and −1, the metastable (+1/0) lies 0.01 eV below the conduction-band bottom. At a charge of 0 the search for a trapped electron found one that is bound by 0.12 eV, but only 20% of it lies on its leading atom. The distortion that traps the electron costs 1.20 eV, so that its light would peak at 0.72 eV."]}, "run_times": {"this_property": ["Our DFT code, r²SCAN single point, 2 runs (8 atoms): 5 s (54 k-points) and 8 s (256 k-points) on 4 vCPUs.", "Our DFT code, r²SCAN single point with band energies, 3 runs (8 atoms): from 3 s (54 k-points, bands at 2 k-points) to 10 s (5×5×5 k-mesh, bands at 4 k-points) on 4 vCPUs, summing to 23 s.", "Our DFT code, HSE06 single point (8 atoms, 54 k-points): 14 s on 16 vCPUs (AMD EPYC).", "Our DFT code, r²SCAN DFPT Γ-point phonons, permittivity and Born charges with their ground state (8 atoms, 5×5×5 k-mesh, further k-points of its own for the field's response): 40 s on 16 vCPUs (AMD EPYC).", "pydefect, finite-size charge corrections, 13 runs: 2 to 3 s each on 4 vCPUs (AMD EPYC), summing to 35 s.", "Its runs, timed or not, include those on the perfect crystal, and any on an element, but not those behind its hull of competing phases."]}}